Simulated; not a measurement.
{"formula": "CrMnRh2", "space_group": "P4/mmm", "property": "electric field gradients and quadrupole couplings", "method": {"name": "r²SCAN", "program": "dft", "known_error": "In our tests on 74 crystals, none a known magnet or with a U, 83 quadrupole couplings lay typically 10% from the measured ones, but small ones can be far off, and in four salts with nearly degenerate d orbitals Fe's Mössbauer splittings were mostly 1.6 to 3 times too large."}, "notes": ["The gradients are for atoms at rest. Vzz is the tensor's principal value of largest size. A coupling is the size of eQVzz/h, for the isotope's tabulated quadrupole moment Q (Stone, IAEA, INDC(NDS)-0833, 2021).", "The gradients are those of the magnetic state, whose order, uneven filling of the orbitals or slight distortion can give a site a gradient or an asymmetry that the structure's symmetry forbids. Where it makes a site's atoms differ, the largest is given. An NQR line leaves out the hyperfine field of that order, which would split it.", "The remaining notes are on the crystal's structure and ground state.", "r²SCAN can give a metal moments that are too large, or that the real one lacks, and can choose the wrong order."], "caution": "Some of these results are doubtful; see the notes after them.", "structure": {"cell": {"a": 3.871, "c": 3.636}, "sites": [["Cr", "1a", 0, 0, 0], ["Mn", "1c", 0.5, 0.5, 0], ["Rh", "2e", 0, 0.5, 0.5]], "relaxed_in": "r²SCAN", "starting_structure": "a calculated one from the Alexandria database"}, "values": {"sites": {"Cr": {"Vzz_1e21_V_per_m2": -0.71, "asymmetry": 0.0, "isotope": "53Cr", "quadrupole_coupling_size_MHz": 2.57, "highest_NQR_line_MHz": 1.29}, "Mn": {"Vzz_1e21_V_per_m2": -0.71, "asymmetry": 0.0, "Vzz_axis": "along c", "isotope": "55Mn", "quadrupole_coupling_size_MHz": 5.64, "highest_NQR_line_MHz": 1.69}, "Rh": {"Vzz_1e21_V_per_m2": 2.4, "asymmetry": 0.09}}}, "ground_state": {"method": "r²SCAN", "program": "dft", "energy_above_hull_meV_per_atom": 0, "magnetic_order": "ferrimagnetic"}, "notes_on_the_results": {"notes": ["By Löwdin's projections, Mn's d orbitals hold 5.53 electrons, and dxy + dx²−y² − (dxz + dyz)/2 − dz² is +0.02, with z along the axis of Vzz. These counts move charge from anions to cations, so they compare only between sites with like neighbours, and to about 0.03 electron. A positive imbalance makes Vzz more positive, but uneven p orbitals, which aren't counted, often outweigh it.", "At Cr and Rh, a coarser mesh of k-points may change the gradient by up to a quarter, or by 0.04 × 10²¹ V/m² where it is small."]}, "run_times": {"this_property": ["r²SCAN single point with electric field gradients, 2 runs (4 atoms, spin-polarised): 47 s (7,168 k-points) and 1.8 min (18,522 k-points) on 16 vCPUs (AMD EPYC).", "r²SCAN single point (4 atoms, 3,744 k-points, spin-polarised): 88 s on 4 vCPUs (AMD EPYC).", "Together these used 47 vCPU-minutes."]}}